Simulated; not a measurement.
{"formula": "Ni3RhSi4", "space_group": "Pm", "property": "Bader charges", "method": {"name": "r²SCAN, with Bader's analysis of the density", "program": "our DFT code", "known_error": "In our tests on over 100 crystals, our DFT code's and VASP's mean charges of an element differed by 0.01 e in the median, and by about 0.3 e at most, in perchlorates, where our DFT code's match a calculation with all the electrons."}, "notes": ["Sites are numbered by element in the order of the structure's list, and are given only where an element's atoms differ by 0.05 e or more.", "A Bader charge is not an oxidation state: in a salt it's usually smaller, and in an alloy it also counts how the atoms share the space.", "Our own script averages the atoms' charges, and gives any maximum of the density on a bond between two like atoms of a non-metal or metalloid to those atoms.", "Electrons between the atoms, as in an electride, count as an atom's unless the density has a maximum there."], "structure": {"cell": {"a": 5.256, "b": 3.264, "c": 5.807, "beta": 90.01}, "sites": [["Ni", "1a", 0, 0, 0], ["Ni", "1a", 0.496, 0, 0.8914], ["Ni", "1b", 0.5089, 0.5, 0.5105], ["Rh", "1b", 0.0081, 0.5, 0.387], ["Si", "1a", 0.3282, 0, 0.2699], ["Si", "1a", 0.8186, 0, 0.6328], ["Si", "1b", 0.1859, 0.5, 0.7775], ["Si", "1b", 0.6817, 0.5, 0.1158]], "relaxed_in": "r²SCAN", "starting_structure": "a calculated one, made by putting other elements into a structure from the Materials Project or the Crystallography Open Database and relaxing it with the learned potential PET-OMat"}, "values": {"mean_charges_e": {"Ni": -0.44, "Rh": -1.03, "Si": 0.59}, "charges_of_unlike_sites_e": {"Ni1": -0.48, "Ni2": -0.5, "Ni3": -0.35, "Si1": 0.54, "Si2": 0.67, "Si3": 0.57, "Si4": 0.57}, "mean_basin_volumes_Å3": {"Ni": 12.1, "Rh": 16.8, "Si": 11.6}}, "ground_state": {"method": "r²SCAN", "program": "our DFT code", "energy_above_hull_meV_per_atom": 4, "magnetic_order": "none"}, "run_times": {"this_property": ["Our DFT code, r²SCAN single point with Bader charges (8 atoms, 910 k-points): 26 s on 16 vCPUs (AMD EPYC)."]}}